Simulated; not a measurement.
{"series": "C at the asymmetric 52.2° boundary (3 -4 0)/(2 -11 10) (Σ75) of Mo (bcc)", "what_changes": "the coverage", "about": "These values are gathered from the members' own records, and the series may have further members that aren't given here. A pair of members is compared in the methods that have both. The methods disagree on it if two put it in opposite orders, each by more than any stated margin, and it's otherwise too close to tell if one is within that margin. Signs are counted likewise. A percentage is null where the mean size is within the margin. Agreement between methods doesn't show that they're right.", "quantities": [{"quantity": "the added specific resistance at 300 K, in fΩ m²", "methods_and_checks": ["Plane-wave DFT, of one flat boundary in a small repeat, which r²SCAN relaxed from learned potentials' proposals. Clean, it has about 0.94 fΩ m² in r²SCAN. A resistance is from the Landauer transmission, and leaves out the perfect crystals' ballistic one. We found no usable measurement of what a known amount of an impurity adds to a boundary's resistance. On elemental metals' clean boundaries this method missed its lab check, as in earlier studies, since real polycrystals resisted up to several times as much. These energies haven't been compared with measurements."], "members": [{"member": "1.34 per nm²", "r²SCAN": 0.044, "PBEsol": 0.04, "LAK": 0.047}, {"member": "2.69 per nm²", "r²SCAN": 0.074, "PBEsol": 0.064, "LAK": 0.084}, {"member": "5.37 per nm²", "r²SCAN": 0.229, "PBEsol": 0.206, "LAK": 0.252}], "agreement": {"margin": 0.01, "all methods": {"on_each_member's_sign": {"agree": 3, "disagree": 0}, "on_each_pair's_order": {"agree": 3, "disagree": 0}}, "PBEsol against r²SCAN": {"on_each_member's_sign": {"agree": 3, "disagree": 0}, "on_each_pair's_order": {"agree": 3, "disagree": 0}, "mean_difference": -0.0123, "mean_absolute_difference_as_percent_of_the_mean_size": 10.7, "mean_absolute_difference_in_changes_between_members_as_percent_of_their_mean_size": 10.3}, "LAK against r²SCAN": {"on_each_member's_sign": {"agree": 3, "disagree": 0}, "on_each_pair's_order": {"agree": 3, "disagree": 0}, "mean_difference": 0.012, "mean_absolute_difference_as_percent_of_the_mean_size": 10.4, "mean_absolute_difference_in_changes_between_members_as_percent_of_their_mean_size": 10.8}}}, {"quantity": "the segregation energy from the bulk, in eV for each guest, which favours the boundary if negative", "methods_and_checks": ["Plane-wave DFT, of one flat boundary in a small repeat, which r²SCAN relaxed from learned potentials' proposals. Clean, it has about 0.94 fΩ m² in r²SCAN. A resistance is from the Landauer transmission, and leaves out the perfect crystals' ballistic one. We found no usable measurement of what a known amount of an impurity adds to a boundary's resistance. On elemental metals' clean boundaries this method missed its lab check, as in earlier studies, since real polycrystals resisted up to several times as much. These energies haven't been compared with measurements."], "members": [{"member": "1.34 per nm²", "r²SCAN": -2.29, "PBEsol": -2.31, "RPBE": -2.04}, {"member": "2.69 per nm²", "r²SCAN": -2.17, "PBEsol": -2.18, "RPBE": -1.95}, {"member": "5.37 per nm²", "r²SCAN": -2.04, "PBEsol": -2.06, "RPBE": -1.85}], "agreement": {"margin": 0.1, "all methods": {"on_each_member's_sign": {"agree": 3, "disagree": 0}, "on_each_pair's_order": {"agree": 1, "disagree": 0, "too_close_to_tell": 2}}, "PBEsol against r²SCAN": {"on_each_member's_sign": {"agree": 3, "disagree": 0}, "on_each_pair's_order": {"agree": 3, "disagree": 0}, "mean_difference": -0.0167, "mean_absolute_difference_as_percent_of_the_mean_size": 0.8, "mean_absolute_difference_in_changes_between_members_as_percent_of_their_mean_size": 4.0}, "RPBE against r²SCAN": {"on_each_member's_sign": {"agree": 3, "disagree": 0}, "on_each_pair's_order": {"agree": 1, "disagree": 0, "too_close_to_tell": 2}, "mean_difference": 0.22, "mean_absolute_difference_as_percent_of_the_mean_size": 10.2, "mean_absolute_difference_in_changes_between_members_as_percent_of_their_mean_size": 24.0}}}]}